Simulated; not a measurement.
{"title": "On LaCl₃(10-10), one La atom takes 1 PEt₃", "sort": "ligand addition", "process": "A model of a step in thermal atomic layer etching. Materials and reagents are varied systematically, so this pair needn't be a known or workable etch.", "surface": "LaCl₃(10-10). The reacting atom is one of the top La atoms, chosen for its low coordination. It starts with 8 Cl as neighbours, of which no Cl is terminal.", "notation": "Each energy is that of its equation's right side less the left, so it's negative where energy is released. What isn't in square brackets is a gas. PEt₃ is triethylphosphine.", "series": [{"series": "On chlorides, heavier halides and chlorinated surfaces, a metal atom takes 1 PEt₃", "what_changes": "the surface", "here": "LaCl₃(10-10)"}, {"series": "On LaCl₃(10-10), one La atom takes 1 of a neutral base", "what_changes": "the ligand", "here": "PEt₃"}, {"series": "On LaCl₃(10-10), one La atom takes one PEt₃ after another", "what_changes": "their number", "here": 1}], "method": {"slab": "The slab was cut from the crystal, at r²SCAN+rVV10's lattice, as a stoichiometric and nonpolar one whose ending the learned potential PET-MAD chose. Both its sides were relaxed in r²SCAN+rVV10 before its lowest atoms were held. For this record DFT relaxed all but the 24 held atoms of the slab's 96 (La₂₄Cl₇₂), in a periodic cell of 14.92 by 15.09 Å at 60° (1.96 nm²) that is 32.5 Å high.", "dft": "Plane-wave PAW DFT in our DFT code, with a cutoff of 570 eV (around which the plane waves fade out), the Γ point alone, Gaussian smearing of 0.02 eV and a dipole correction. Each gas is one molecule in a box, at the same cutoff. Structures were converged on r²SCAN+rVV10's own forces, to 0.03 eV/Å unless a doubt says otherwise, by our optimiser, in which a learned potential only chooses the next point. Each energy is then a single point with a search for lower electronic states, magnetic ones included. The values in HSE06-D3(BJ), rev-vdW-DF2, RPBE and ωB97M-V are such single points on r²SCAN+rVV10's structures, and not those methods' own minima or saddles. RPBE has no dispersion term, so can put a state that dispersion binds, as it does a large adsorbed molecule, far too high.", "search": "Each changed surface was searched with the potential PET-MAD-S 1.6, learned from r²SCAN without spin, with D3(BJ) added, in 144 to 480 relaxations from random starts, short hot dynamics, ligands placed anew and hops of anions. Only forms in which every ligand is whole and bonded to the reacting atom, and no other metal atom has moved by over 1.6 Å, were counted. Those counts include a deeper search, from new starts and with more moves of anions, for the surface without its La atom and 3 Cl. The vacancy was also searched without the limit on moves, which gained 0.1 eV at most. Molecules' shapes and spins were searched with the learned potential OrbMol-v2. DFT relaxed the lowest one or few of each, and its own lowest is given. A lower form may exist.", "crystal": "The bulk crystal is LaCl₃ in the space group P6_3/m, relaxed in r²SCAN+rVV10, with a 4×4×5 mesh of k-points."}, "known_errors": ["This sort of step hasn't been checked against measurements on surfaces.", "A search with twice the effort and another seed led DFT to a form of one of the changed surfaces over 0.1 eV lower in 11 of 46 repeated cases (by up to 1.33 eV). Those repeats were made without any deeper search. On halides, slabs with 1.5 to 2.1 times the atoms changed 12 cases' energies by 0.076 eV on average (2.1% of their mean size), and by at most 0.22. VASP, on the same structures and where it found the same total moments, changed 26 cases' energies by 0.035 eV on average (1.3% of their mean size), and by at most 0.18. A finer k-mesh changed 24 cases' energies by 0.007 eV on average (0.2% of their mean size), and by at most 0.08.", "With two or more ligands on the atom, one search alone can miss a far lower form. ", "Molecules and crystals passed our check of the changes between like cases, against measured or tabulated enthalpies, which include the vibrations that these energies lack. r²SCAN+rVV10's mean errors, with their shares of the enthalpies' mean size, were 0.17 eV (5%) for 19 sublimations of halides, 0.10 eV (9%) for 13 gaseous dimers and adducts, 0.31 eV (33%) for 9 gas reactions that each exchange two to four F for Cl (half of it from InF₃ alone) and 0.33 eV (35%) for 4 reactions that form gaseous acetylacetonates. In the first two groups its values mostly lie above the enthalpies. On r²SCAN+rVV10's structures the four shares were 4, 8, 50 and 52% in HSE06-D3(BJ); 11, 10, 39 and 46% in rev-vdW-DF2; 43, 42, 41 and 53% in RPBE; 4, 5, 35 and 24% in ωB97M-V.", "Energies are electronic ones, extrapolated to no smearing, with no zero-point, thermal or entropy terms and no spin–orbit coupling. They hold for this slab and coverage, and the slab's size wasn't varied for this case.", "These are differences between minima. No barrier was calculated, nor any decomposition of the ligands, and each gas is the one written molecule, though some would condense or form larger ones."], "values": [{"quantity": "energy to take up the last ligand", "definition": "[the starting surface] + PEt₃ → [the surface with 1 PEt₃ on its La atom]", "eV": {"r²SCAN+rVV10": -1.34, "HSE06-D3(BJ)": -1.52, "rev-vdW-DF2": -1.23, "RPBE": -0.18, "ωB97M-V": -1.43}, "agreement": "The 4 methods with dispersion agree on the sign, and span 0.29 eV, or 22% of r²SCAN+rVV10's value. RPBE, without dispersion, has the same sign as r²SCAN+rVV10."}, {"quantity": "energy for the atom to leave with its ligands", "definition": "[the surface with 1 PEt₃ on its La atom] → [the surface without its La atom and 3 Cl] + LaCl₃(PEt₃)", "eV": {"r²SCAN+rVV10": 4.91, "HSE06-D3(BJ)": 5.17, "rev-vdW-DF2": 4.47, "RPBE": 1.54, "ωB97M-V": 5.52}, "agreement": "The 4 methods with dispersion agree on the sign, and span 1.05 eV, or 21% of r²SCAN+rVV10's value. RPBE, without dispersion, has the same sign as r²SCAN+rVV10."}, {"quantity": "energy for the atom to leave as its plain halide", "definition": "[the starting surface] → [the surface without its La atom and 3 Cl] + LaCl₃", "eV": {"r²SCAN+rVV10": 4.93, "HSE06-D3(BJ)": 5.1, "rev-vdW-DF2": 4.51, "RPBE": 2.21, "ωB97M-V": 5.44}, "agreement": "The 4 methods with dispersion agree on the sign, and span 0.93 eV, or 19% of r²SCAN+rVV10's value. RPBE, without dispersion, has the same sign as r²SCAN+rVV10."}, {"quantity": "energy of the whole removal from this site", "definition": "[the starting surface] + PEt₃ → [the surface without its La atom and 3 Cl] + LaCl₃(PEt₃)", "eV": {"r²SCAN+rVV10": 3.57, "HSE06-D3(BJ)": 3.65, "rev-vdW-DF2": 3.23, "RPBE": 1.36, "ωB97M-V": 4.08}, "agreement": "The 4 methods with dispersion agree on the sign, and span 0.85 eV, or 24% of r²SCAN+rVV10's value. RPBE, without dispersion, has the same sign as r²SCAN+rVV10."}, {"quantity": "energy of the whole removal from the bulk crystal", "definition": "[one La atom's share of the bulk crystal] + PEt₃ → LaCl₃(PEt₃)", "eV": {"r²SCAN+rVV10": 2.13, "HSE06-D3(BJ)": 2.2, "rev-vdW-DF2": 1.91, "RPBE": 0.65, "ωB97M-V": 2.44}, "agreement": "The 4 methods with dispersion agree on the sign, and span 0.53 eV, or 25% of r²SCAN+rVV10's value. RPBE, without dispersion, has the same sign as r²SCAN+rVV10."}], "states": {"about": "All of these are r²SCAN+rVV10's, unless a key names another method. An atom's number is its place in the cell, and a bonded neighbour is any atom within about 1.3 times the sum of the covalent radii. A slab's gap and edges are those of the whole thin slab at its k-points, surface states and underside included, so they aren't the material's own. Where a molecule has no bound empty level, its LUMO is a state of its box. The dipole is the whole cell's, and is positive where its positive end is on top. Numbers differ from state to state. Positions are those of the reacting atom, its ligands and their bonded neighbours, or of the atoms around a vacancy, with the vacuum along +z.", "each": [{"state": "the starting surface", "formula": "La₂₄Cl₇₂", "bonded_neighbours_Å": {"La22": "8 Cl at 2.87 to 3.00"}, "bonds_that_tie_it_to_the_surface_Å": {"La22": [2.87, 2.87, 2.89, 2.93, 2.95, 2.95, 3.0, 3.0]}, "bader_charges_e": {"La22": 2.14}, "gap_eV": {"r²SCAN+rVV10": 4.34, "HSE06-D3(BJ)": 5.71}, "band_edges_from_the_vacuum_eV": {"r²SCAN+rVV10": {"highest_filled": -8.01, "lowest_empty": -3.68}, "HSE06-D3(BJ)": {"highest_filled": -8.57, "lowest_empty": -2.87}}, "dipole_e_Å": -0.01, "positions_Å": "La22 11.19 1.09 16.20; Cl56 10.42 -1.09 14.37; Cl57 13.23 -1.09 16.48; Cl65 12.98 1.09 13.88; Cl75 10.42 3.28 14.37; Cl76 13.23 3.28 16.48; Cl77 8.31 1.09 15.90; Cl85 10.32 -1.09 17.85; Cl89 10.31 3.28 17.85"}, {"state": "the surface with 1 PEt₃ on its La atom", "formula": "La₂₄PC₆H₁₅Cl₇₂", "other_starts_relaxed_by_dft_lie_higher_by_eV": [0.07, 0.09], "bonded_neighbours_Å": {"La22": "8 Cl at 2.92 to 3.07, P97 3.19"}, "bonds_that_tie_it_to_the_surface_Å": {"La22": [2.92, 2.92, 2.96, 3.0, 3.0, 3.01, 3.06, 3.07]}, "ligands'_bonds_to_metal_atoms_Å": ["PEt₃: P97–La22 3.19"], "rise_from_its_starting_place_Å": 0.22, "bader_charges_e": {"La22": 2.1, "P97": 1.49, "sum over the ligands": 0.13}, "gap_eV": {"r²SCAN+rVV10": 3.19, "HSE06-D3(BJ)": 4.5}, "band_edges_from_the_vacuum_eV": {"r²SCAN+rVV10": {"highest_filled": -6.29, "lowest_empty": -3.09}, "HSE06-D3(BJ)": {"highest_filled": -6.79, "lowest_empty": -2.3}}, "dipole_e_Å": 0.62, "positions_Å": "La22 11.26 1.10 16.42; Cl56 10.42 -1.08 14.43; Cl57 13.23 -1.18 16.45; Cl65 12.97 1.09 13.95; Cl75 10.42 3.26 14.44; Cl76 13.22 3.37 16.42; Cl77 8.33 1.09 15.97; Cl85 10.28 -1.24 17.88; Cl89 10.31 3.42 17.91; P97 12.77 1.09 19.23; C98 13.42 -0.56 19.74; C99 13.82 -0.72 21.20; C100 14.28 2.15 19.40; C101 14.01 3.61 19.76; C102 11.73 1.62 20.65; C103 10.46 0.79 20.81; H104 12.66 -1.30 19.46; H105 14.27 -0.75 19.08; H106 12.95 -0.67 21.86; H107 14.30 -1.69 21.35; H108 14.53 0.04 21.52; H109 14.92 1.69 20.16; H110 14.82 2.08 18.46; H111 14.93 4.19 19.64; H112 13.69 3.71 20.80; H113 13.25 4.05 19.13; H114 12.35 1.58 21.56; H115 11.48 2.67 20.48; H116 10.67 -0.27 20.91; H117 9.91 1.11 21.70; H118 9.80 0.91 19.95"}, {"state": "PEt₃", "formula": "PC₆H₁₅", "other_starts_relaxed_by_dft_lie_higher_by_eV": [0.1], "bader_charges_e": {"P1": 1.51}}, {"state": "the surface without its La atom and 3 Cl", "formula": "La₂₃Cl₆₉", "other_starts_relaxed_by_dft_lie_higher_by_eV": [0.01, 0.19, 0.56], "bonded_neighbours_Å": {"Cl55": "La13 2.77, La14 2.88", "Cl73": "La21 2.77, La20 2.88", "Cl63": "La17 2.80, La16 2.80", "Cl85": "La20 2.76, La16 2.98", "Cl81": "La14 2.76, La17 2.98", "La14": "Cl81 2.76, Cl54 2.85, Cl55 2.88, Cl59 2.89, Cl82 2.90, Cl56 2.90, Cl76 2.94", "La20": "Cl85 2.76, Cl61 2.85, Cl73 2.88, Cl84 2.89, Cl68 2.89, Cl70 2.90, Cl69 2.93", "La16": "9 Cl at 2.80 to 3.09"}, "gap_eV": {"r²SCAN+rVV10": 4.16, "HSE06-D3(BJ)": 5.48}, "dipole_e_Å": 0.16, "positions_Å": "La14 18.58 9.74 15.98; La16 22.20 16.32 14.21; La20 18.58 18.67 15.98; Cl55 17.50 12.23 15.02; Cl63 20.38 14.20 14.05; Cl73 17.50 16.18 15.02; Cl81 20.50 11.62 16.61; Cl85 20.50 16.79 16.61"}, {"state": "LaCl₃(PEt₃)", "formula": "LaPC₆H₁₅Cl₃", "other_starts_relaxed_by_dft_lie_higher_by_eV": [0.09], "bonded_neighbours_Å": {"La1": "Cl3 2.62, Cl2 2.62, Cl4 2.62, P5 3.01"}, "bader_charges_e": {"La1": 2.0, "Cl2": -0.72, "Cl3": -0.72, "Cl4": -0.72, "P5": 1.54}, "homo_lumo_gap_eV": {"r²SCAN+rVV10": 4.62, "HSE06-D3(BJ)": 5.71}, "positions_Å": "La1 8.35 10.90 11.26; Cl2 10.45 10.44 12.76; Cl3 6.43 9.12 11.22; Cl4 8.41 12.78 9.43; P5 9.73 9.25 9.16; C6 10.64 7.80 9.80; C7 9.74 6.82 10.55; C8 8.56 8.57 7.91; C9 9.16 7.67 6.84; C10 10.97 10.17 8.18; C11 11.97 10.92 9.05; H12 11.41 8.20 10.48; H13 11.17 7.31 8.97; H14 10.33 5.99 10.95; H15 9.24 7.30 11.38; H16 8.98 6.40 9.90; H17 7.78 8.06 8.47; H18 8.07 9.45 7.46; H19 9.92 8.19 6.25; H20 8.38 7.34 6.15; H21 9.61 6.78 7.27; H22 11.49 9.47 7.51; H23 10.42 10.87 7.55; H24 11.47 11.67 9.66; H25 12.51 10.25 9.72; H26 12.71 11.44 8.43"}, {"state": "LaCl₃", "formula": "LaCl₃", "bonded_neighbours_Å": {"La1": "Cl3 2.58, Cl4 2.58, Cl2 2.58"}, "bader_charges_e": {"La1": 2.07, "Cl4": -0.69}}]}, "run_times": ["r²SCAN+rVV10 relaxation in our DFT code, with the learned potential PET-MAD choosing the steps, 12 runs (92 to 118 atoms): 38 to 217 s each on 16 vCPUs (AMD EPYC, Intel Xeon).", "r²SCAN+rVV10 single point in our DFT code, with a search for lower electronic states, 12 runs (92 to 118 atoms): 76 to 299 s each on 16 vCPUs (AMD EPYC, Intel Xeon).", "search for low forms with the learned potential PET-MAD and D3(BJ), 5 runs (92 to 118 atoms): 737 to 2,035 s each on 16 vCPUs (AMD EPYC, Intel Xeon).", "search for low forms with the learned potential PET-MAD and D3(BJ) (96 atoms): 1,406 s on 32 vCPUs (AMD EPYC).", "rev-vdW-DF2 single point in our DFT code, with a search for lower electronic states, 4 runs (92 to 118 atoms): 58 to 169 s each on 16 vCPUs (AMD EPYC, Intel Xeon).", "RPBE single point in our DFT code, with a search for lower electronic states, 4 runs (92 to 118 atoms): 40 to 85 s each on 16 vCPUs (AMD EPYC).", "HSE06-D3(BJ) single point in our DFT code, with a search for lower electronic states, 3 runs (92 to 96 atoms): 18 to 22 s each on one H200.", "ωB97M-V single point in our DFT code, with a search for lower electronic states, 2 runs (96 to 118 atoms): 46 to 67 s each on one H100.", "HSE06-D3(BJ) single point in our DFT code, with a search for lower electronic states (118 atoms): 24 s on one H100.", "search for a molecule's low forms with the learned potential OrbMol-v2, 3 runs (4 to 26 atoms): 12 to 93 s each on 8 vCPUs (AMD EPYC, Intel Xeon).", "r²SCAN+rVV10 relaxation of a molecule in our DFT code, with the learned potential OrbMol-v2 choosing the steps, 5 runs (4 to 26 atoms): 17 to 54 s each on 16 vCPUs (AMD EPYC).", "r²SCAN+rVV10 single point of a molecule in our DFT code, with a search for lower electronic states, 3 runs (4 to 22 atoms): 38 to 63 s each on 8 vCPUs (AMD EPYC).", "rev-vdW-DF2 single point of a molecule in our DFT code, with a search for lower electronic states, 2 runs (4 to 22 atoms): 26 to 40 s each on 8 vCPUs (AMD EPYC).", "RPBE single point of a molecule in our DFT code, with a search for lower electronic states, 2 runs (4 to 22 atoms): 13 to 18 s each on 8 vCPUs (AMD EPYC).", "HSE06-D3(BJ) single point of a molecule in our DFT code, with a search for lower electronic states, 2 runs (22 to 26 atoms): 12 to 15 s each on one H200.", "ωB97M-V single point of a molecule in our DFT code, with a search for lower electronic states, 2 runs (22 to 26 atoms): 21 to 33 s each on one H200.", "ωB97M-V single point in our DFT code, with a search for lower electronic states, 2 runs (92 atoms): 45 to 48 s each on one H200.", "r²SCAN+rVV10 single point of a molecule in our DFT code, with a search for lower electronic states, 2 runs (26 atoms): 51 to 61 s each on 16 vCPUs (AMD EPYC).", "rev-vdW-DF2 single point of a molecule in our DFT code, with a search for lower electronic states (26 atoms): 34 s on 16 vCPUs (AMD EPYC).", "RPBE single point of a molecule in our DFT code, with a search for lower electronic states (26 atoms): 21 s on 16 vCPUs (AMD EPYC).", "HSE06-D3(BJ) single point of a molecule in our DFT code, with a search for lower electronic states (4 atoms): 31 s on 8 vCPUs (AMD EPYC).", "ωB97M-V single point of a molecule in our DFT code, with a search for lower electronic states (4 atoms): 78 s on 8 vCPUs (AMD EPYC).", "r²SCAN+rVV10 single point of the bulk crystal in our DFT code, with a search for lower electronic states (8 atoms): 7 s on 16 vCPUs (AMD EPYC).", "rev-vdW-DF2 single point of the bulk crystal in our DFT code, with a search for lower electronic states (8 atoms): 5 s on 16 vCPUs (AMD EPYC).", "RPBE single point of the bulk crystal in our DFT code, with a search for lower electronic states (8 atoms): 5 s on 16 vCPUs (AMD EPYC).", "HSE06-D3(BJ) single point of the bulk crystal in our DFT code, with a search for lower electronic states (8 atoms): 97 s on 16 vCPUs (AMD EPYC).", "ωB97M-V single point of the bulk crystal in our DFT code, with a search for lower electronic states (8 atoms): 18 s on one H200."]}